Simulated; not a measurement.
{"formula": "C14H16N2O2", "space_group": "P2_1", "property": "Bader charges", "method": {"name": "r²SCAN+rVV10, with Bader's analysis of the density", "program": "our DFT code", "known_error": "In our tests on over 100 crystals, our DFT code's and VASP's mean charges of an element differed by 0.01 e in the median, and by about 0.3 e at most, in perchlorates, where our DFT code's match a calculation with all the electrons."}, "notes": ["Sites are numbered by element in the order of the structure's list, and are given only where an element's atoms differ by 0.05 e or more.", "A Bader charge is not an oxidation state: in a salt it's usually smaller, and in an alloy it also counts how the atoms share the space.", "Our own script averages the atoms' charges, and gives any maximum of the density on a bond between two like atoms of a non-metal or metalloid to those atoms.", "The remaining notes are on the crystal's structure and ground state.", "In a crystal of molecules, the gap in r²SCAN+rVV10 was typically 35 to 45% narrower than by G₀W₀ in our tests."], "values": {"mean_charges_e": {"C": 0.3, "H": 0.05, "O": -1.19, "N": -1.3}, "charges_of_unlike_sites_e": {"C1": -0.04, "C2": -0.05, "C3": 0.01, "C4": 0.37, "C5": -0.05, "C6": 1.22, "C7": 0.0, "C8": 0.38, "C9": 1.64, "C10": 0.41, "C11": -0.06, "C12": -0.06, "C13": 0.43, "C14": -0.02, "H1": 0.06, "H2": 0.05, "H3": 0.03, "H4": 0.03, "H5": 0.04, "H6": 0.06, "H7": 0.05, "H8": 0.06, "H9": 0.06, "H10": 0.04, "H11": 0.1, "H12": 0.1, "H13": 0.04, "H14": 0.03, "H15": 0.02, "H16": 0.04, "O1": -1.24, "O2": -1.15}, "mean_basin_volumes_Å3": {"C": 9.1, "H": 6.6, "O": 17.0, "N": 13.2}}, "structure": {"cell": {"a": 5.934, "b": 8.93, "c": 11.38, "beta": 93.35}, "sites": [["C", "2a", 0.0226, 0, 0.3778], ["C", "2a", 0.0355, 0.3588, 0.6654], ["C", "2a", 0.0705, 0.3589, 0.2338], ["C", "2a", 0.1148, 0.7762, 0.2544], ["C", "2a", 0.1209, 0.5786, 0.5519], ["C", "2a", 0.1519, 0.0707, 0.7214], ["C", "2a", 0.1747, 0.9095, 0.7571], ["C", "2a", 0.1938, 0.5053, 0.204], ["C", "2a", 0.1988, 0.5263, 0.0716], ["C", "2a", 0.2406, 0.2928, 0.6366], ["C", "2a", 0.3226, 0.5134, 0.5219], ["C", "2a", 0.3807, 0.3717, 0.5635], ["C", "2a", 0.3793, 0.4452, 0.9026], ["C", "2a", 0.4683, 0.0697, 0.1342], ["H", "2a", 0.0898, 0.2715, 0.1685], ["H", "2a", 0.0728, 0.6887, 0.5191], ["H", "2a", 0.0942, 0.8189, 0.1635], ["H", "2a", 0.14, 0.3194, 0.3192], ["H", "2a", 0.1826, 0.0489, 0.3564], ["H", "2a", 0.2098, 0.4579, 0.8623], ["H", "2a", 0.2671, 0.8445, 0.6946], ["H", "2a", 0.2928, 0.7893, 0.2831], ["H", "2a", 0.2689, 0.9042, 0.8427], ["H", "2a", 0.2966, 0.0562, 0.0959], ["H", "2a", 0.3668, 0.5097, 0.2426], ["H", "2a", 0.4344, 0.5702, 0.4641], ["H", "2a", 0.4439, 0.3344, 0.8821], ["H", "2a", 0.4678, 0.6781, 0.8929], ["H", "2a", 0.4654, 0.0698, 0.2302], ["H", "2a", 0.4642, 0.8194, 0.4615], ["O", "2a", 0.0679, 0.6034, 0.0125], ["O", "2a", 0.3644, 0.4444, 0.0296], ["N", "2a", 0.0573, 0.6185, 0.2561], ["N", "2a", 0.3064, 0.1493, 0.6739]], "relaxed_in": "r²SCAN+rVV10", "starting_structure": "a measured one from the Crystallography Open Database"}, "ground_state": {"method": "r²SCAN+rVV10", "program": "our DFT code", "energy_above_hull_meV_per_atom": 166, "magnetic_order": "none"}, "notes_on_the_results": {"notes": ["The basins leave out 2% of the cell, where the density is under 0.001 electrons per bohr³.", "The remaining notes are on the crystal's structure and ground state.", "Its volume ends 6% smaller than in the measured structure from which it began. The calculation leaves out thermal and zero-point expansion."]}, "run_times": {"this_property": ["Our DFT code, r²SCAN+rVV10 single point with Bader charges (68 atoms, 72 k-points): 42 s on 16 vCPUs (AMD EPYC)."]}}